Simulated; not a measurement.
{"formula": "TiCr2Al5", "space_group": "I4/mmm", "property": "magnetocrystalline anisotropy and orbital moments", "method": {"name": "r²SCAN with spin–orbit coupling, in the projected form, by second variation, summed by tetrahedra", "program": "dft", "known_error": "On 20 ferromagnetic metals in our tests, given their measured structures and orders, it had the measured easy direction for 16 and the anisotropy constant within a factor of two for 10, but another order can reverse its sign. r²SCAN has no unique form for spins that can tilt. On 60 random magnets with small cells, in the DFT code but with smearing, older PAW data and coarser k-meshes, the spin–orbit part in its multicollinear form, which we trust less, differed from the projected form's by a median of 21%, and had the other sign for 6. In the projected form, second variation came within 10% of self-consistent runs for 56 of the 58 of those that had both."}, "notes": ["In the calculated order, spins are opposed in all of the Cr–Cr pairs at 2.80 Å and in none at 3.95 Å. The real crystal's pattern can be another.", "The anisotropy is for 0 K, and includes the dipolar energy. We haven't tested the orbital moments against measurements.", "The remaining notes are on the crystal's structure and ground state.", "r²SCAN puts the magnetic metals Cr, Fe and Co too low in energy beside many of their compounds, so one that has been made can seem unstable, most of all where that element is among its competing phases.", "r²SCAN can give a metal moments that are too large, or that the real one lacks, and can choose the wrong order."], "structure": {"cell": {"a": 3.954, "c": 15.403}, "sites": [["Ti", "2a", 0, 0, 0], ["Cr", "4e", 0, 0, 0.2459], ["Al", "2b", 0, 0, 0.5], ["Al", "8g", 0, 0.5, 0.1314]], "relaxed_in": "r²SCAN", "starting_structure": "a calculated one from the Alexandria database"}, "values": {"anisotropy_constant_MJ_per_m3": 0.049, "anisotropy_energy_meV_per_magnetic_atom": 0.018, "easy_axis": "c", "direction_is_clear_of_the_k_point_error": true, "orbital_moments_μB": {"spins along c": {"Cr": -0.006}, "spins along a": {"Cr": -0.009}}}, "ground_state": {"method": "r²SCAN", "program": "dft", "energy_above_hull_meV_per_atom": 62, "magnetic_order": "antiferromagnetic"}, "notes_on_the_results": {"notes": ["Spin–orbit coupling is added to the collinear state by second variation. In r²SCAN the spin moments within atomic spheres are Cr ±3.00 μB.", "The easy axis is c. Spins at right angles to it, along a, cost 0.0183 meV per magnetic atom more, so K = 0.049 MJ/m³, to within about 0.003 from the k-points and how they are summed.", "In meV per magnetic atom, the energy along a less that along c is made of −0.031 from spin–orbit coupling in second variation with smearing, −0.002 from removing the smearing and +0.051 from the dipolar fields between the atoms (without a sample's shape). Half the change in each element's spin–orbit energy is Ti −0.005, Cr −0.031, Al +0.004. That splits what two elements cause together equally between them, and would add up to the first part if second order were exact.", "Orbital moments are means over a site's atoms, projected on orthogonalised (Löwdin) atomic orbitals, in second variation, and positive where parallel to the atom's spin.", "The dipolar part is summed over the spin density of the run without spin–orbit coupling. It leaves out each atom's field on itself, taking an atom to be all the points that lie nearest to it. With touching spheres as the atoms, it would be +0.052 meV per magnetic atom, in place of +0.051.", "In its projected form, r²SCAN sees the spin density only along the direction that is being tested, so a tilt of the spins away from that direction has no exchange field.", "The finest k-mesh has 4,096 points. The directions' energies are summed on it by tetrahedra, which have no smearing but converge more slowly with the k-mesh. The density, the spin and orbital moments and the elements' shares have a Gaussian smearing of 0.1 eV. The PAW data and the cutoff, of 528 eV, are the defaults of the DFT code."]}, "run_times": {"this_property": ["r²SCAN single point (8 atoms, 512 k-points, spin-polarised): 17 s on 4 vCPUs (Intel Xeon).", "NumPy and SciPy, dipolar sum over the spin density: 3 s on 4 vCPUs (Intel Xeon).", "r²SCAN single point with force-theorem magnetic anisotropy, continued from the converged state, 2 runs (8 atoms, 512 k-points, spin-polarised): 42 s and 2.2 min (4,096-point k-mesh for the non-self-consistent bands) on 4 vCPUs (Intel Xeon).", "Together these used 13 vCPU-minutes."]}}